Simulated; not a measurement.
{"formula": "Ca2TiSiO6", "space_group": "Fm-3m", "property": "dielectric response", "method": {"name": "r²SCAN perturbation theory, at 0 K", "program": "dft", "known_error": "In our tests against measurements, in r²SCAN, electronic permittivities under 5, in transition metals' compounds, were typically 10% off (4 crystals)."}, "notes": ["The indices and the reflectance, at normal incidence, hold well below the gap and above the vibrations, and the polarisability is by Clausius and Mossotti's relation.", "Tensors have x along a and y in the plane of a and b, and a Born tensor is that of the atom at its site's listed position, with a row for each direction of the field.", "The listed frequencies are harmonic, at Γ and transverse, with each degenerate set given once, and a negative one is imaginary. Stability away from Γ wasn't calculated.", "The remaining notes are on the crystal's structure and ground state.", "The measured crystal that matches it was made under high pressure, and may be only metastable at normal pressure.", "The gap in r²SCAN is typically 20 to 30% too narrow, by our tests."], "caution": "Some of these results are doubtful; see the notes after them.", "values": {"static_permittivity": null, "electronic_permittivity": 4.61, "ionic_permittivity": null, "refractive_index": 2.15, "principal_refractive_indices": [2.147, 2.147, 2.147], "birefringence": 0.0, "reflectance_below_the_gap": 0.133, "electronic_polarisability_Å3_per_formula_unit": 13.3, "static_permittivity_tensor": null, "electronic_permittivity_tensor": [[4.61, 0, 0], [0, 4.61, 0], [0, 0, 4.61]], "born_charges_e": [{"site": "Ca", "mean": 2.54}, {"site": "Ti", "mean": 5.68}, {"site": "Si", "mean": 5.19}, {"site": "O", "mean": -2.66, "tensor": [[-4.04, 0, 0], [0, -1.97, 0], [0, 0, -1.97]]}], "infrared_active_frequencies_cm-1": [152, 322, 557, 701], "permittivity_that_each_adds": null, "other_optical_frequencies_cm-1": [-154, 181, 307, 518, 548, 911], "highest_polar_longitudinal_frequency_cm-1": 879}, "structure": {"cell": {"a": 7.413}, "sites": [["Ca", "8c", 0.25, 0.25, 0.25], ["Ti", "4a", 0, 0, 0], ["Si", "4b", 0.5, 0.5, 0.5], ["O", "24e", 0.2605, 0, 0]], "relaxed_in": "r²SCAN", "starting_structure": "a measured one from the Crystallography Open Database"}, "ground_state": {"method": "r²SCAN", "program": "dft", "energy_above_hull_meV_per_atom": 82, "magnetic_order": "none"}, "notes_on_the_results": {"notes": ["The static permittivity is too unsure to count as a result. A vibration at Γ is imaginary, at 154i cm⁻¹, so in r²SCAN the crystal would distort, unless zero-point motion or heat holds it. The ions' response holds only at a minimum. Moving the atoms along the vibration at 154i cm⁻¹ would lower the space group to I4/m, R-3 or C2/m, or further, depending on how its components are combined. As calculated, the static permittivity would be 44.9.", "The lowest optical vibration's kinetic energy is 100% O, and the highest one's 100% O.", "The structure's symmetry forbids piezoelectricity."]}, "run_times": {"this_property": ["r²SCAN DFPT Γ-point phonons, permittivity and Born charges with their ground state (10 atoms, 5×5×5 k-mesh, further k-points of its own for the field's response): 22 s on 4 vCPUs (AMD EPYC)."]}}